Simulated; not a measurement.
{"formula": "MgCdO2", "space_group": "R-3m", "property": "electric field gradients and quadrupole couplings", "method": {"name": "r²SCAN", "program": "dft", "known_error": "In our tests on 74 crystals, 83 quadrupole couplings of various elements lay typically 10% from the measured ones, and within 25% four times in five, though small ones can be far off."}, "notes": ["The gradients are for atoms at rest. Vzz is the tensor's principal value of largest size. A coupling is the size of eQVzz/h, for the isotope's tabulated quadrupole moment Q (Stone, IAEA, INDC(NDS)-0833, 2021).", "The remaining notes are on the crystal's structure and ground state.", "The gap of an oxide of Zn, Cd, In or tetravalent Sn in r²SCAN is often half the real one."], "structure": {"cell": {"a": 3.139, "c": 15.717}, "sites": [["Mg", "3a", 0, 0, 0], ["Cd", "3b", 0, 0, 0.5], ["O", "6c", 0, 0, 0.2604]], "relaxed_in": "r²SCAN", "starting_structure": "a calculated one from the Open Quantum Materials Database"}, "values": {"sites": {"Mg": {"Vzz_1e21_V_per_m2": 0.56, "asymmetry": 0.0, "Vzz_axis": "along c", "isotope": "25Mg", "quadrupole_coupling_size_MHz": 2.69, "highest_NQR_line_MHz": 0.808}, "Cd": {"Vzz_1e21_V_per_m2": -4.52, "asymmetry": 0.0}, "O": {"Vzz_1e21_V_per_m2": 1.1, "asymmetry": 0.0, "isotope": "17O", "quadrupole_coupling_size_MHz": 0.681, "highest_NQR_line_MHz": 0.204}}}, "ground_state": {"method": "r²SCAN", "program": "dft", "energy_above_hull_meV_per_atom": 59, "magnetic_order": "none"}, "run_times": {"this_property": ["r²SCAN single point with electric field gradients (4 atoms, 864 k-points): 4 s on 4 vCPUs (AMD EPYC)."]}}